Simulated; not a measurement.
{"formula": "Ag2HgSiSe3S", "space_group": "Cm", "property": "band gap", "method": {"name": "HSE06, without phonons or spin–orbit coupling, but for the values that name the coupling", "program": "dft", "known_error": "In our tests on 80 compounds of Cu or Ag, HSE06 missed the measured gap by 0.35 eV on average, and was usually too narrow."}, "notes": ["The change that spin–orbit coupling makes to the gap is from HSE06 made self-consistent with it.", "Coordinates of k are in the reciprocal axes of the conventional cell."], "caution": "The crystal's structure or ground state is in some doubt; see the notes after the results.", "values": {"band_gap_eV": 1.22, "gap_type": "indirect", "valence_top_at": "zone-boundary point k = (1, 0, −0.5)", "conduction_bottom_at": "Γ", "least_direct_gap_eV": 1.28, "least_direct_gap_at": "Γ", "band_gap_with_spin_orbit_eV": 1.2, "least_direct_gap_with_spin_orbit_eV": 1.25}, "structure": {"cell": {"a": 8.233, "b": 8.092, "c": 7.083, "beta": 124.71}, "sites": [["Ag", "4b", 0, 0.2216, 0], ["Hg", "2a", 0.5828, 0, 0.5001], ["Si", "2a", 1.0372, 0, 0.4786], ["Se", "2a", 0.6978, 0, 0.2221], ["Se", "4b", 0.1248, 0.2211, 0.7218], ["S", "2a", 0.1646, 0, 0.2918]], "relaxed_in": "r²SCAN+rVV10", "starting_structure": "a calculated one from the Open Quantum Materials Database"}, "ground_state": {"method": "r²SCAN+rVV10", "program": "dft", "energy_above_hull_meV_per_atom": 42, "band_gap_eV": 0.63, "band_gap_with_spin_orbit_eV": 0.62, "magnetic_order": "none"}, "notes_on_the_results": {"notes": ["The remaining notes are on the crystal's structure and ground state.", "The crystal's relaxation moved far from the starting structure."]}, "run_times": {"this_property": ["HSE06 single point with band energies, 2 runs (8 atoms): 13 s (16 k-points, bands at 1 k-point) and 60 s (75 k-points, bands at 2 k-points) on 16 vCPUs.", "HSE06+SOC single point with band energies (8 atoms, 16 k-points, bands at 1 k-point): 85 s on 16 vCPUs (AMD EPYC).", "Together these used 42 vCPU-minutes."]}}